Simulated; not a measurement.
{"formula": "C11H18O3S2", "space_group": "P2_1", "property": "orbital make-up of the electronic states", "method": {"name": "r²SCAN+rVV10, with Löwdin's projections of the states", "program": "our DFT code", "known_error": "In our tests on 61 crystals, our DFT code and VASP agreed within 0.05 eV on a centre and 1 point on a share nine times in ten, but another choice of orbitals often changes a share by 10 to 60% of itself, and typically moves a centre by 0.1 eV, or by 0.3 for an early metal's d and 0.7 for a metal's p."}, "notes": ["Our DFT code projects the states on free atoms' orbitals, made orthogonal by Löwdin's method, and our own script averages over energy, so counts and shares are approximate.", "A shell's centre is the mean energy of the middle 80% of its filled states, over all its element's atoms, and its marks are the means around their 10% and 90% points. Its count includes its share of the bonds, so a formally empty shell has one too.", "What a shell has below the lowest energy that is counted, as in the 2s bands of N, O and F, is left out, so its count can be short.", "Energies are from the valence-band top, and states are counted down to −12 eV. A shell may have gaps between its marks, so its centre is a mean and needn't be a level. Weight in a distant band can pull a mark far out, and the centre too.", "The shares of the highest filled and the lowest empty state are means over any states that are degenerate with them. Those within 0.3 eV can differ, since a flatter band nearby can outweigh that state.", "The rest of the states lies in shells that aren't named, such as most elements' outer s, or in no orbital, as between the atoms.", "The remaining notes are on the crystal's structure and ground state.", "In a crystal of molecules, the gap in r²SCAN+rVV10 was typically 35 to 45% narrower than by G₀W₀ in our tests."], "values": {"filled_shells": {"C 2p": {"electrons_per_atom": 2.8, "centre_eV": -5.56, "lower_mark_eV": -9.4, "upper_mark_eV": -2.9}, "H 1s": {"electrons_per_atom": 0.7, "centre_eV": -5.59, "lower_mark_eV": -9.9, "upper_mark_eV": -2.6}, "O 2p": {"electrons_per_atom": 4.5, "centre_eV": -4.18, "lower_mark_eV": -9.3, "upper_mark_eV": -1.3}, "S 3p": {"electrons_per_atom": 4.0, "centre_eV": -2.32, "lower_mark_eV": -6.5, "upper_mark_eV": 0.0}}, "shares_within_0.3_eV_of_the_valence_band_top_percent": {"S 3p": 87, "C 2p": 7, "O 2p": 3, "H 1s": 2, "the rest": 2}, "shares_within_0.3_eV_of_the_conduction_band_bottom_percent": {"S 3p": 37, "C 2p": 17, "H 1s": 10, "O 2p": 1, "the rest": 36}, "shares_of_the_highest_filled_state_percent": {"S 3p": 90, "C 2p": 5, "H 1s": 2, "O 2p": 1, "the rest": 1}, "shares_of_the_lowest_empty_state_percent": {"S 3p": 37, "C 2p": 16, "H 1s": 10, "O 2p": 1, "the rest": 37}}, "structure": {"cell": {"a": 6.392, "b": 9.475, "c": 9.966, "beta": 99.81}, "sites": [["C", "2a", -0.0063, 0.0143, 0.2505], ["C", "2a", 0.1546, 0.3895, 0.7846], ["C", "2a", 0.1931, 0.3088, 0.6592], ["C", "2a", 0.2078, 0.8768, 0.4743], ["C", "2a", 0.2047, 1, 0.9369], ["C", "2a", 0.2841, 0.4089, 0.3058], ["C", "2a", 0.318, 0.7487, 0.9913], ["C", "2a", 0.3223, 0.8736, 0.8959], ["C", "2a", 0.3933, 0.3247, 0.2081], ["C", "2a", 0.3991, 0.7717, 0.7018], ["C", "2a", 0.4152, 0.8318, 0.561], ["H", "2a", 0.0069, 0.0753, 0.1597], ["H", "2a", 0.0649, 0.5858, 0.6784], ["H", "2a", 0.0405, 0.9719, 0.9414], ["H", "2a", 0.0932, 0.3189, 0.8557], ["H", "2a", 0.1238, 0.9492, 0.5321], ["H", "2a", 0.1542, 0.72, 0.9966], ["H", "2a", 0.1701, 0.3416, 0.3469], ["H", "2a", 0.2078, 0.0851, 0.8638], ["H", "2a", 0.2551, 0.3799, 0.5888], ["H", "2a", 0.2045, 0.5033, 0.2605], ["H", "2a", 0.3076, 0.4298, 0.8372], ["H", "2a", 0.3086, 0.2238, 0.6855], ["H", "2a", 0.2806, 0.0347, 0.0379], ["H", "2a", 0.2938, 0.2396, 0.1576], ["H", "2a", 0.3965, 0.6566, 0.9569], ["H", "2a", 0.3961, 0.7758, 0.0941], ["H", "2a", 0.3838, 0.6568, 0.6995], ["H", "2a", 0.4933, 0.751, 0.5071], ["O", "2a", 0.2345, 0.8365, 0.7591], ["O", "2a", 0.4506, 0.4526, 0.4122], ["O", "2a", 0.4653, 0.4144, 0.1109], ["S", "2a", 0.0427, 0.7218, 0.431], ["S", "2a", 0.2643, 0.9697, 0.3248]], "relaxed_in": "r²SCAN+rVV10", "starting_structure": "a measured one from the Crystallography Open Database"}, "ground_state": {"method": "r²SCAN+rVV10", "program": "our DFT code", "energy_above_hull_meV_per_atom": 157, "magnetic_order": "none"}, "notes_on_the_results": {"notes": ["The remaining notes are on the crystal's structure and ground state.", "Its volume ends 8% smaller than in the measured structure from which it began. The calculation leaves out thermal and zero-point expansion."]}, "run_times": {"this_property": ["Our DFT code, r²SCAN+rVV10 single point with density of states (68 atoms, 36 k-points, 324-point k-mesh for the density of states): 6.3 min on 16 vCPUs (Intel Xeon)."]}}